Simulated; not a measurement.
{"formula": "Rb3TeS2", "space_group": "P-62m", "property": "spin–orbit splittings at the band edges", "method": {"name": "r²SCAN with spin–orbit coupling", "program": "dft", "known_error": "In our tests on 11 semiconductors with no atom heavier than tellurium, r²SCAN's split-off energies were typically 5% under the measured ones (in Carrier and Wei, arXiv:cond-mat/0403409), while its gaps are usually too narrow, and its spin splittings have had only one test against measurement (Sakano et al., arXiv:1205.3005)."}, "notes": ["The bands, and so the gap, were made self-consistent with spin–orbit coupling, with no atom moved.", "The remaining notes are on the crystal's structure and ground state.", "Without spin–orbit coupling, a narrow gap in r²SCAN+rVV10 of a compound of Sb, Te, Hg or Tl can be too wide as well as too narrow.", "With spin–orbit coupling a gap in r²SCAN+rVV10 is usually too narrow, so it needn't be nearer the real one than the gap without."], "structure": {"cell": {"a": 9.24, "c": 6.233}, "sites": [["Rb", "3f", 0.3388, 0, 0], ["Rb", "3g", 0.6246, 0, 0.5], ["Te", "2e", 0, 0, 0.2779], ["S", "4h", "1/3", "2/3", 0.1723]], "relaxed_in": "r²SCAN+rVV10", "starting_structure": "a calculated one from the Open Quantum Materials Database"}, "values": {"r²SCAN_gap_without_the_coupling_eV": 0.78, "r²SCAN_gap_with_the_coupling_eV": 0.58, "valence_top_at": "Γ", "conduction_bottom_at": "A", "valence_spin_splitting_meV": 0, "valence_spin_splitting_coefficient_α_eV_Å": "under 0.05", "conduction_spin_splitting_meV": 0, "conduction_spin_splitting_coefficient_α_eV_Å": "under 0.05"}, "ground_state": {"method": "r²SCAN+rVV10", "program": "dft", "energy_above_hull_meV_per_atom": 42, "magnetic_order": "none"}, "notes_on_the_results": {"notes": ["Without the coupling, neither edge is a threefold level that lies clear of the other bands, so no split-off energy is given.", "Spins at the valence edge: the band's two branches lie within 1 meV of each other. Near Γ they have no splitting that is linear in k, or one with a coefficient under 0.05 eV Å. The fit gives about 0.031, which is too small to be resolved here.", "Spins at the conduction edge: the band's two branches lie within 1 meV of each other. Near A they have no splitting that is linear in k, or one with a coefficient under 0.05 eV Å."]}, "run_times": {"this_property": ["r²SCAN single point, 2 runs (12 atoms): 22 s (36 k-points) and 31 s (96 k-points) on 4 vCPUs (Intel Xeon).", "r²SCAN single point with band energies (12 atoms, 80 k-points, bands at 47 k-points): 18 s on 16 vCPUs (Intel Xeon).", "r²SCAN single point with band energies (12 atoms, 80 k-points, bands at 12 k-points): 28 s on 4 vCPUs (Intel Xeon).", "r²SCAN+SOC single point with band energies (12 atoms, 45 k-points, with a search for the band edges over many further k-points): 46 s on 16 vCPUs (AMD EPYC).", "Together these used 22 vCPU-minutes."]}}